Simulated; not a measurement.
{"property": "XPS core-level shifts at a defect", "host": "zinc-blende InP", "formula": "InP", "space_group": "F-43m", "defect": "N on a site of P next to Si on a site of In", "symbol": "N_P–Si_In(+1)", "charge": 1, "series": ["Core-level shifts of N in zinc-blende InP", "Core-level shifts of Si in zinc-blende InP", "Core-level shifts of the host's atoms around a guest on a site of P next to Si on a site of In in zinc-blende InP"], "method": "Every value is calculated by DFT, and not measured, in the plane-wave PAW program VASP 6.6.1. The cell has 216 sites, on a lattice from r²SCAN in our DFT code, with one mean-value k-point, a cutoff of 410 eV and the PAW files In, N, P_GW and Si_GW. The start is the lowest state of this charge in an earlier search of many sites, shapes and spins, in r²SCAN and HSE06. Its relaxation is in the meta-GGA r²SCAN, as a closed shell. That state's bonds, charges and core levels are used to choose at most three atoms, within 5.5 Å of the defect. On that structure, r²SCAN, the screened hybrid HSE06 and the GGA PBEsol give each one's binding energy as the difference of two total energies (ΔSCF), without and with a whole core hole. Its electron leaves the cell, the valence electrons relax, and the atoms and the other core electrons are held. The hole has no spin, and there is no spin–orbit coupling. Such an energy holds a constant of the PAW file, so only its shift is given, from a reference in the same supercell. Our own code aligns each cell with the perfect one by its far atoms' core levels, and takes out the potential of a charged defect's images, as Kumagai and Oba's point charges (Phys. Rev. B 89, 195205) in the crystal's calculated static permittivity. Bader charges are from critic2, with the smooth valence density summed in the whole density's basins, so they can differ from all-electron ones. The warm-ups start from neutral atoms' density, which in a charged cell draws a harmless warning from VASP's mixer (BRMIX).", "definitions": "A positive shift is to a higher binding energy. It's that between two peaks of one sample, with one Fermi level, in the limit of few defects. A defect that moves the Fermi level also moves all the peaks together, which isn't counted. A charged defect's own potential is counted, with no screening by free carriers or by a nearby defect of the other sign. The initial-state part is from the Kohn–Sham core level in the ground state, and the screening part is the rest, which is negative where the electrons screen the hole better than at the reference. The final state is the one that an SCF with a closed shell reached, and there are no satellites, widths or intensities. Few atoms lie beside a dilute defect, so a shift doesn't show that its peak could be seen. A small v is a vacancy.", "lab_check": "This method missed its lab check, whose mark was a mean miss of 25%. On 36 shifts of a host's atom with one or two known bonds changed, r²SCAN's mean miss was 0.63 eV, or 56% of the measured shifts' mean size (59% in HSE06 and 52% in PBEsol). Of the 34 that were measured at 0.3 eV or more, it gave 33 the right sign and 1 almost no shift, but it gave the smaller shift of Si–H in silicon the wrong sign. All are lines of O, C, Si, Ge or As, so no metal's line was checked, and none was measured at a lone defect in a bulk crystal. They are of the same bond at a surface, at an interface or in a film, where its strain, screening and charge differ. Our shift was too large in 13 of the 14 where our defect was charged (mostly O–H), and too small in 15 of the 22 where it was neutral. On 6 shifts between two forms of a guest, mostly in heavily doped or implanted samples, r²SCAN's mean miss was 2.55 eV (89%), with every sign right. Most of that miss is from two shifts in SiO₂ between forms of opposite charge, which it made about 2.5 times too large.", "known_error": "In our tests in r²SCAN, a cell about twice as large moved 35 shifts at 16 charged defects by a mean 0.02 eV (1.5% of their mean size) and at most 0.08, and 12 shifts at 6 neutral ones by a mean 0.04 eV (6%) and at most 0.15, at a deep defect in silicon. A cutoff of 600 eV with harder PAW files for the light elements moved 20 shifts by a mean 0.01 eV (0.7%). Like atoms' core levels in the perfect cells differ by up to 0.04 eV, and mostly by under 0.01, so a shift of under 0.1 eV means little. Searching 61 defects again, with three times the random moves, found a lower state at 7 of their 183 stable charges (4%).", "notes": ["With one k-point, atoms that should be alike beside a deep defect in silicon can differ in their places and shifts, and the most shifted of them is the one given. This host's narrow gap probably gives it the same error.", "In our tests on a few gas molecules, the frozen core of this PAW file for Si made Si 2p shifts about 10% larger than all-electron ΔSCF's in PySCF with bonds to F or Cl, and about 20% with bonds to O.", "In our tests on a few gas molecules, the frozen core of this PAW file for P made P 2p shifts about 8% larger than all-electron ΔSCF's in PySCF."], "lines": [{"line": "N 1s", "atom": "N1", "which": "the defect's own N", "neighbours_in_r²SCAN": "1 Si at 1.79 Å and 3 In at 2.39 Å", "Bader_charge_in_r²SCAN_e": -1.65, "against": "the line of N_P(0) in the same crystal", "shift_eV": {"r²SCAN": 0.71, "HSE06": 0.69, "PBEsol": 0.63}, "agreement_between_methods": "The three methods agree on the sign. They span 0.08 eV, or 12% of their mean size.", "parts_in_r²SCAN_eV": {"initial_state": 0.54, "screening": 0.17}, "alignment_and_images_included_in_r²SCAN_eV": 0.16, "reference_sites_in_r²SCAN": [{"neighbours": "4 In at 2.25 Å", "Bader_charge_e": -1.27}]}, {"line": "Si 2p", "atom": "Si2", "which": "the defect's own Si", "neighbours_in_r²SCAN": "1 N at 1.79 Å and 3 P at 2.34 Å", "Bader_charge_in_r²SCAN_e": 2.1, "against": "the line of Si_In(+1) in the same crystal", "shift_eV": {"r²SCAN": 0.19, "HSE06": 0.21, "PBEsol": 0.17}, "agreement_between_methods": "The three methods agree on the sign. They span 0.04 eV, or 21% of their mean size.", "parts_in_r²SCAN_eV": {"initial_state": 0.09, "screening": 0.1}, "alignment_and_images_included_in_r²SCAN_eV": -0.04, "reference_sites_in_r²SCAN": [{"neighbours": "4 P at 2.30 Å"}]}, {"line": "P 2p", "atom": "P4", "which": "the P whose bonds the defect changes most, or one of several such, which is on or near a site of its own, 2.3 Å from the nearest part of the defect", "neighbours_in_r²SCAN": "1 Si at 2.34 Å and 3 In at 2.61 to 2.66 Å", "Bader_charge_in_r²SCAN_e": -1.01, "against": "the line of P in the perfect crystal", "shift_eV": {"r²SCAN": 0.58, "HSE06": 0.58, "PBEsol": 0.53}, "agreement_between_methods": "The three methods agree on the sign. They span 0.05 eV, or 9% of their mean size.", "parts_in_r²SCAN_eV": {"initial_state": 0.58, "screening": 0.0}, "alignment_and_images_included_in_r²SCAN_eV": 0.12, "reference_sites_in_r²SCAN": [{"neighbours": "4 In at 2.56 Å", "Bader_charge_e": -0.82}]}], "structure_in_r²SCAN": {"shape": "One N lies 0.40 Å from a 4-fold site of P, with 1 Si at 1.79 Å and 3 In at 2.39 Å. One Si lies 0.37 Å from a 4-fold site of In, with 1 N at 1.79 Å and 3 P at 2.34 Å. Those two atoms are 1.79 Å apart.", "largest_force_eV_per_Å": 0.02, "triplet_above_the_closed_shell_at_this_structure_and_k_point_eV": 1.36, "nearest_and_most_shifted_atoms": {"columns": "atom, x, y and z (Å from the defect's middle), Bader charge (e), and initial-state shift (eV; In 3d, N 1s, P 2p and Si 2p) from its own site in the perfect crystal, or for one of the defect's own atoms from its reference. The initial-state shifts of In are rough here, with the d shell frozen, which has moved them by up to 0.6 eV, or more than their size", "rows": ["N1 -0.516 0.516 -0.516 -1.65 +0.54", "Si2 0.516 -0.516 0.516 +2.10 +0.09", "P3 -0.615 -1.964 1.964 -1.01 +0.58", "P4 1.964 -1.964 -0.615 -1.01 +0.58", "P5 1.964 0.615 1.964 -1.01 +0.58", "In6 -1.993 -0.639 -1.993 +0.94 +0.81", "In7 -1.993 1.993 0.639 +0.94 +0.81", "In8 0.640 1.993 -1.993 +0.94 +0.81", "P9 -0.741 3.650 2.147 -0.82 +0.21", "P10 -3.650 0.741 2.147 -0.82 +0.21", "P11 -3.650 -2.147 -0.742 -0.82 +0.21", "P12 -0.742 -2.147 -3.651 -0.82 +0.21", "P13 2.148 3.650 -0.742 -0.82 +0.21", "P14 2.148 0.742 -3.650 -0.82 +0.21", "In15 0.714 2.185 3.633 +0.82 +0.26", "In16 -2.185 -3.633 0.713 +0.82 +0.26", "In17 0.735 -3.582 3.582 +0.83 +0.41", "In18 3.583 -0.735 3.582 +0.83 +0.41"]}, "references": {"N_P(0)": "One N lies on a 4-fold site of P, with 4 In at 2.25 Å.", "Si_In(+1)": "One Si lies on a 4-fold site of In, with 4 P at 2.30 Å."}, "primitive_cell_Å": ["2.9534 -2.9534 0.0000", "-2.9534 0.0000 -2.9533", "2.9534 2.9534 0.0000"], "supercell_matrix": [[-3, -6, -3], [-3, 0, 3], [-3, 0, -3]], "nearest_image_Å": 17.7}, "run_times": ["r²SCAN relaxation in VASP, with core levels and a triplet's single point, 3 runs (216 atoms): 880 to 2,818 s each on 16 vCPUs (AMD EPYC).", "r²SCAN relaxation of the perfect cell in VASP, with core levels (216 atoms): 463 s on 16 vCPUs (Intel Xeon).", "r²SCAN single point in VASP, and its Bader charges in critic2, 4 runs (216 atoms): 436 to 864 s each on 16 vCPUs (AMD EPYC, Intel Xeon).", "r²SCAN single points without a core hole and with each, in VASP, from a semilocal warm-up, 4 runs (216 atoms): 1,057 to 2,137 s each on 16 vCPUs (AMD EPYC, Intel Xeon).", "HSE06 single point without a core hole, in VASP, from a semilocal warm-up, 4 runs (216 atoms): 1,694 to 3,378 s each on 16 vCPUs (AMD EPYC, Intel Xeon).", "HSE06 single point with a core hole, in VASP, from a semilocal warm-up, 6 runs (216 atoms): 1,981 to 3,414 s each on 16 vCPUs (AMD EPYC, Intel Xeon).", "PBEsol single points without a core hole and with each, in VASP, from a semilocal warm-up, 4 runs (216 atoms): 444 to 1,165 s each on 16 vCPUs (AMD EPYC, Intel Xeon).", "PBEsol single point without a core hole, in VASP, from a semilocal warm-up (216 atoms): 196 s on 16 vCPUs (Intel Xeon)."]}